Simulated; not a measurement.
{"formula": "Na2Cd(SeO4)2·2H2O", "space_group": "P2_1/c", "property": "spin–orbit splittings at the band edges", "method": {"name": "r²SCAN with spin–orbit coupling", "program": "dft", "known_error": "In our tests on 11 semiconductors with no atom heavier than tellurium, r²SCAN's split-off energies were typically 5% under the measured ones (in Carrier and Wei, arXiv:cond-mat/0403409), while its gaps are usually too narrow, and its spin splittings have had only one test against measurement (Sakano et al., arXiv:1205.3005)."}, "notes": ["The bands, and so the gap, were made self-consistent with spin–orbit coupling, with no atom moved.", "The crystal has an inversion, which with time reversal keeps every level twofold, so no band's spins are split.", "Coordinates of k are in the reciprocal axes of the conventional cell.", "The remaining notes are on the crystal's structure and ground state.", "The gap in r²SCAN is typically 20 to 30% too narrow, by our tests."], "values": {"r²SCAN_gap_without_the_coupling_eV": 3.89, "r²SCAN_gap_with_the_coupling_eV": 3.89, "valence_top_at": "zone-boundary point k = (0.5, 0, 0)", "conduction_bottom_at": "Γ", "valence_spin_splitting_meV": 0, "valence_spin_splitting_coefficient_α_eV_Å": 0, "conduction_spin_splitting_meV": 0, "conduction_spin_splitting_coefficient_α_eV_Å": 0}, "structure": {"cell": {"a": 5.96, "b": 13.264, "c": 5.804, "beta": 106.1}, "sites": [["Na", "4e", 0.422, 0.1221, 0.7565], ["Cd", "2a", 0, 0, 0], ["H", "4e", 0.1015, 0.2097, -0.003], ["H", "4e", 0.3129, 0.16, 0.182], ["Se", "4e", 0.2369, 0.6188, 0.0719], ["O", "4e", 0.023, 0.1694, 0.4908], ["O", "4e", 0.1966, 0.1476, 0.0271], ["O", "4e", 0.2553, 0.5397, 0.8564], ["O", "4e", 0.2905, 0.5541, 0.3261], ["O", "4e", 0.4461, 0.7019, 0.0902]], "relaxed_in": "r²SCAN", "starting_structure": "a measured one from the Crystallography Open Database"}, "ground_state": {"method": "r²SCAN", "program": "dft", "energy_above_hull_meV_per_atom": 0, "magnetic_order": "none"}, "notes_on_the_results": {"notes": ["Without the coupling, neither edge is a threefold level that lies clear of the other bands, so no split-off energy is given."]}, "run_times": {"this_property": ["r²SCAN+SOC single point with band energies (38 atoms, 20 k-points, with a search for the band edges over many further k-points): 29 s on 16 vCPUs (AMD EPYC)."]}}